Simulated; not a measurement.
{"conductor": "CoSi (B20)", "space_group": "P2_13 (198)", "shape": "a free-standing wire along [110]", "atoms_in_the_bare_cut's_repeat": "Co15Si15", "nominal_diameter_nm_at_r²SCAN's_lattice": 0.81, "series": ["The wires of CoSi (B20) along [110]", "Conductors' bare wires of about 0.8 nm in diameter"], "about": "The ballistic conductance counts the channels that are open along the current, with the atoms at rest. It's the most that this perfect periodic structure could pass, with ideal contacts, and isn't a resistivity: a real line conducts far less once it's longer than a mean free path, and roughness can scatter its surface's states most.", "method": "Plane-wave PAW DFT in VASP, in r²SCAN, PBEsol and RPBE, at 450 eV, with the datasets Si and Co, about 11 Å of vacuum and no dipole correction. The structure is r²SCAN's, and in PBEsol and RPBE it's scaled evenly to that method's own bulk volume, without being relaxed again. The self-consistent run, which gives the work function, has a Gaussian smearing of 0.06 eV, and k-points that span 60 Å or more. In its fixed potential we took the bands and their slopes at 39 k-points in r²SCAN, on a mesh that is 3 times as fine near the Fermi level. Our own script then continued each level linearly across its cell of that mesh, found the chemical potential at 300 K, and averaged the number of open channels over the electrons' energies. The bulk's values are calculated likewise, along the same direction. The nominal diameter and cross-section are those of a cylinder that holds the conductor's atoms at the bulk's mean volume for an atom. The excess energy is at 0 K, over as much of the bulk crystal as its atoms make. 1 fΩ m² is 10⁻¹⁵ Ω m², and one quantum is 77.5 µS.", "structure_found_by": "Of the round cuts of about this diameter through the crystal, we took the one that breaks the fewest bonds for its girth and keeps near the formula, by a count of bonds and not by DFT. It keeps r²SCAN's bulk lattice along its axis, in the shortest repeat. PBEsol relaxed all its atoms, both as cut and from a shaken start with no symmetry. The shaken one ended no lower, to within 9 meV, so r²SCAN then relaxed the other. Longer repeats and other packings weren't searched, so it needn't be the lowest form, and a real wire might reconstruct or break up. r²SCAN's relaxation has 0.1 eV of smearing, and k-points that span 40 Å or more. With those it also tried a start with parallel moments and one with mixed signs. The cell is 1.460 eV lower with moments, so it was relaxed again with them, and the other methods start from those. Each method's final run also started from larger moments, whose state is taken, with no further relaxation, if it's over 3 meV lower. r²SCAN was also searched again with its final run's settings, from parallel and mixed moments, and the lowest settled state is taken if it's over 3 meV lower, in that method alone and with no further relaxation. Another magnetic order may be lower still.", "tests": "Our sums gave free electrons' exact conductance within 1% in one, two and three dimensions, but they can miscount at a node or a small gap, usually upwards, unless the mesh there is very fine. Several metals' bulk conductances are within about 1% of those that a second code, our DFT code, gave by another method, and CoSi's and CuAl2's within 3%. A finer mesh moved most tested bulks' by at most about 1%. In six wires, of Cu, Ru, Mo, NiAl, CoSi and NbAs, a cutoff of 600 eV, 5 Å more vacuum or denser k-points in the self-consistent run moved r²SCAN's conductance by at most 1.3%, its excess energy by 0.2% and its work function by 0.09 eV (2%). Two other settings matter more. ", "lab_check": "The conductance hasn't been checked against measurements. The work functions missed our check, on 24 clean faces of ten elements, in films of 1.5 nm or more, against Derry, Kern and Worth's recommended values (as arXiv:1902.07811 quotes them). On average r²SCAN's were 0.28 eV (5.9%) off, PBEsol's 0.20 eV (4.2%) and RPBE's 0.41 eV (8.7%), mostly too low, where our mark was 5%. Their changes between faces were 38 to 43% off, against a mark of 35%, though about 89% had the right sign.", "doubts": ["Some of these results are doubtful; see the notes after them."], "results": {"r²SCAN": {"ballistic_conductance_along": {"[110]": {"in_quanta_of_2e2_over_h": 1.8, "per_area_of_the_cross_section_per_fOhm_m2": 0.274, "the_bulk's_per_fOhm_m2": 0.0659, "over_the_bulk's": 4.16, "quanta_with_the_chemical_potential_shifted_by_eV": {"-0.2": 2.04, "-0.1": 1.13, "+0.1": 1.59, "+0.2": 1.69}, "percent_in_the_up_spin": 46, "conductivity_over_the_bulk's_if_all_states_had_one_lifetime": 4.86}}, "density_of_states_at_the_chemical_potential_per_eV_and_atom_of_the_conductor": 0.361, "the_bulk's_density_of_states": 0.141, "work_function_eV": 4.56, "excess_energy_eV_per_atom": 0.795, "excess_energy_per_nominal_surface_J_m2": 2.43, "moments_in_the_atoms'_spheres_muB": {"least": -0.06, "most": 1.5, "sum": 12.02}}, "PBEsol": {"lengths_scaled_by": 1.0007, "ballistic_conductance_along": {"[110]": {"in_quanta_of_2e2_over_h": 1.13, "per_area_of_the_cross_section_per_fOhm_m2": 0.171, "the_bulk's_per_fOhm_m2": 0.0761, "over_the_bulk's": 2.25, "quanta_with_the_chemical_potential_shifted_by_eV": {"-0.2": 1.49, "-0.1": 1.36, "+0.1": 1.9, "+0.2": 2.3}, "percent_in_the_up_spin": 54, "conductivity_over_the_bulk's_if_all_states_had_one_lifetime": 1.24}}, "density_of_states_at_the_chemical_potential_per_eV_and_atom_of_the_conductor": 0.614, "the_bulk's_density_of_states": 0.159, "work_function_eV": 4.68, "excess_energy_eV_per_atom": 0.902, "excess_energy_per_nominal_surface_J_m2": 2.76, "moments_in_the_atoms'_spheres_muB": {"least": -0.15, "most": 1.24, "sum": 5.29}}, "RPBE": {"lengths_scaled_by": 1.0161, "ballistic_conductance_along": {"[110]": {"in_quanta_of_2e2_over_h": 1.4, "per_area_of_the_cross_section_per_fOhm_m2": 0.207, "the_bulk's_per_fOhm_m2": 0.0755, "over_the_bulk's": 2.74, "quanta_with_the_chemical_potential_shifted_by_eV": {"-0.2": 1.8, "-0.1": 0.867, "+0.1": 1.62, "+0.2": 1.62}, "percent_in_the_up_spin": 67, "conductivity_over_the_bulk's_if_all_states_had_one_lifetime": 2.12}}, "density_of_states_at_the_chemical_potential_per_eV_and_atom_of_the_conductor": 0.624, "the_bulk's_density_of_states": 0.172, "work_function_eV": 4.46, "excess_energy_eV_per_atom": 0.711, "excess_energy_per_nominal_surface_J_m2": 2.11, "moments_in_the_atoms'_spheres_muB": {"least": -0.31, "most": 1.33, "sum": 6.98}}, "PBEsol+SOC": {"no_result": "It's magnetic in PBEsol, and we added spin–orbit coupling only where there are no moments."}}, "agreement_on_the_conductance_per_area": {"[110]": {"range_across_methods_as_percent_of_their_mean": 48, "it_is": "above the bulk's in every method"}}, "inside_the_wire": {"about": "In r²SCAN. The shares of the conductance along [110] weigh each state by its projections on the atoms' spheres, which favour d orbitals.", "a_bond_joins_atoms_of_the_ideal_cut_within_A": 2.75, "percent_of_the_bulk's_bonds_lost": 29, "mean_change_in_a_bond's_length_percent": -1.2, "widest_distance_across_between_nuclei_A": 7.4, "percent_of_atoms_that_lost_a_bond": 80, "percent_of_the_conductance_on_those": 87}, "structure_in_r²SCAN": {"repeat_A": [[6.199, 0.0, 0.0]], "currents'_directions": {"[110]": [1.0, 0.0, 0.0]}, "atoms_A": [["Co", 0.868, 4.679, 7.484], ["Si", 5.237, 4.622, 8.791], ["Co", 3.091, 5.484, 8.681], ["Si", 3.078, 3.712, 7.377], ["Si", 1.531, 4.11, 9.545], ["Co", 4.664, 5.26, 6.659], ["Si", 5.636, 2.993, 6.491], ["Si", 2.518, 6.381, 6.57], ["Co", 3.752, 3.069, 9.627], ["Co", 0.685, 6.282, 9.567], ["Si", -0.008, 6.863, 7.414], ["Co", -0.068, 2.483, 8.712], ["Co", 4.652, 5.217, 10.851], ["Co", 1.57, 2.31, 6.618], ["Si", 4.691, 7.095, 9.627], ["Si", 1.546, 3.996, 5.146], ["Co", 4.059, 7.654, 7.557], ["Co", 4.0, 1.699, 7.551], ["Si", 2.239, 7.724, 8.833], ["Si", 2.082, 1.622, 8.781], ["Co", 3.712, 3.183, 5.31], ["Co", 0.632, 6.049, 5.379], ["Si", 5.626, 3.092, 10.948], ["Si", 2.576, 6.188, 10.939], ["Si", 5.192, 4.702, 4.478], ["Co", 1.538, 2.391, 10.842], ["Co", 0.856, 4.772, 11.623], ["Si", 3.011, 3.853, 11.709], ["Si", 4.743, 7.15, 5.283], ["Co", 3.079, 5.614, 4.53]], "their_moments_muB": [0.66, -0.02, 0.56, -0.03, -0.03, 0.59, -0.04, -0.03, 0.89, 0.51, -0.04, 0.89, 0.45, 0.64, -0.02, -0.03, 0.77, 1.5, 0.0, -0.06, 0.99, 0.77, -0.05, -0.02, -0.02, 0.54, 1.25, -0.05, 0.03, 1.41]}, "notes_on_the_results": {"doubts": ["It has moments in r²SCAN, unlike the bulk in these runs. r²SCAN tends to overestimate a metal's moments, so they may be too large or spurious.", "In PBEsol the conductance changes by over half within 0.1 eV of the chemical potential, so a small error in the levels would move it much."]}, "run_times": ["r²SCAN relaxation of a bulk crystal, in VASP, 2 runs (8 atoms): 38 to 70 s each on 16 vCPUs (AMD EPYC).", "r²SCAN bands of a bulk crystal, in VASP (8 atoms): 986 s on 32 vCPUs (Intel Xeon).", "PBEsol relaxation of a bulk crystal, in VASP, 2 runs (8 atoms): 15 to 37 s each on 16 vCPUs (AMD EPYC).", "PBEsol bands of a bulk crystal, in VASP (8 atoms): 560 s on 32 vCPUs (AMD EPYC).", "RPBE relaxation of a bulk crystal, in VASP, 2 runs (8 atoms): 25 to 71 s each on 16 vCPUs (AMD EPYC).", "RPBE bands of a bulk crystal, in VASP (8 atoms): 476 s on 32 vCPUs (Intel Xeon).", "PBEsol bands with spin–orbit coupling of a bulk crystal, in VASP (8 atoms): 2,521 s on 32 vCPUs (AMD EPYC).", "PBEsol relaxation of a wire, in VASP, 2 runs (30 atoms): 461 to 644 s each on 32 vCPUs (AMD EPYC).", "r²SCAN relaxation of a wire, in VASP, 2 runs (30 atoms): 507 to 1,549 s each on 32 vCPUs (AMD EPYC).", "r²SCAN single point of a wire, in VASP, 5 runs (30 atoms): 571 to 3,738 s each on 32 vCPUs (AMD EPYC).", "r²SCAN relaxation of a wire, in VASP, which ended unfinished (30 atoms): 1,895 s on 32 vCPUs (AMD EPYC).", "r²SCAN bands of a wire, in VASP (30 atoms): 3,534 s on 32 vCPUs (AMD EPYC).", "r²SCAN single point of a bulk crystal, in VASP (8 atoms): 284 s on 16 vCPUs (Intel Xeon).", "PBEsol bands of a wire, in VASP (30 atoms): 1,762 s on 32 vCPUs (Intel Xeon).", "PBEsol single point of a wire, in VASP (30 atoms): 474 s on 32 vCPUs (AMD EPYC).", "PBEsol single point of a bulk crystal, in VASP (8 atoms): 122 s on 16 vCPUs (Intel Xeon).", "RPBE bands of a wire, in VASP (30 atoms): 3,161 s on 32 vCPUs (AMD EPYC).", "RPBE single point of a wire, in VASP (30 atoms): 1,261 s on 32 vCPUs (AMD EPYC).", "RPBE single point of a bulk crystal, in VASP (8 atoms): 232 s on 16 vCPUs (AMD EPYC)."]}